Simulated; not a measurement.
{"formula": "Ba3Mn2O5F2", "space_group": "I4/mmm", "property": "band gap", "method": {"name": "HSE06, without phonons or spin–orbit coupling", "program": "dft", "known_error": "In our tests on 44 magnetic insulators of 3d metals, HSE06 missed the measured gap, mostly an edge of absorption, by 0.7 eV on average, and was usually too wide."}, "notes": ["HSE06's band edges were sought on its k-mesh, at points where the ground state's bands lie at or near their edges, and where its own levels pointed to a narrower gap. So a place that symmetry doesn't fix is usually taken from those bands, and is only rough.", "HSE06 can hold up moments and open a false gap in a compound that is really a metal, as many with one d electron or a mixed valence are.", "Coordinates of k are in the reciprocal axes of the conventional cell.", "The remaining notes are on the crystal's structure and ground state.", "r²SCAN+U can choose the wrong magnetic order, or give one to a crystal that really has none."], "caution": "The crystal's structure or ground state is in some doubt; see the notes after the results.", "values": {"band_gap_eV": 1.37, "gap_type": "indirect", "valence_top_at": "near k = (0.21, 0.21, 0)", "conduction_bottom_at": "Γ", "least_direct_gap_eV": 1.66, "least_direct_gap_at": "Γ", "sizes_of_the_largest_moments_within_atomic_spheres_μB": {"Mn": 3.3}}, "structure": {"cell": {"a": 3.893, "c": 23.502}, "sites": [["Ba", "2a", 0, 0, 0], ["Ba", "4e", 0, 0, 0.1751], ["Mn", "4e", 0, 0, 0.4145], ["O", "2b", 0, 0, 0.5], ["O", "8g", 0, 0.5, 0.0976], ["F", "4e", 0, 0, 0.2929]], "relaxed_in": "r²SCAN+U (U = 1.7 eV on Mn)", "starting_structure": "a guess, made by putting other elements into another crystal's structure, and relaxing or resizing it with learned potentials"}, "ground_state": {"method": "r²SCAN+U", "program": "dft", "energy_above_hull_meV_per_atom": 24, "band_gap_eV": 0.0, "magnetic_order": "antiferromagnetic", "kind_of_order_is_decided_in_this_method": false}, "notes_on_the_results": {"notes": ["The structure was relaxed as a metal's, since r²SCAN+U leaves it no gap.", "The remaining notes are on the crystal's structure and ground state.", "The magnetic order is undecided, since the lowest states are too close to rank with confidence.", "Against the structure on which the magnetic orders were first compared, the lowest one's relaxation strains the crystal by up to 1.7%.", "The Mn ions lie on a symmetry axis and, by a rough count from the net moment, may have their d level partly filled, and no run started from a Jahn–Teller distortion that alternates from ion to ion. So r²SCAN+U could have missed a gap that needs such a distortion, or an order of the orbitals or charges.", "The crystal comes out as a metal with its U, which suits insulators: a U favours moments, and an order of charges or orbitals that would open a gap can be missed."]}, "run_times": {"this_property": ["HSE06 single point with band energies, 2 runs (12 atoms, 147 k-points, spin-polarised): 1.9 min (bands at 3 k-points) and 2.5 min (bands at 6 k-points) on 16 vCPUs (Intel Xeon)."]}}